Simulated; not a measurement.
{"material": "amorphous Ti₀.₈Hf₀.₂O₂ on GaN", "family": "amorphous insulators on GaN and silicon carbide", "design": {"channel": "GaN", "host": "Ti", "guest": "Hf", "share": 0.2, "nitrogen": 0}, "what": "one cell of amorphous Ti₀.₈Hf₀.₂O₂", "formula": "Hf7Ti28O70", "method": "Quenched from the melt with the learned potential PET-MAD, which also gave the vibrations, and relaxed with its cell in r²SCAN (our DFT code). The gap with vibrations is from one snapshot, so its difference from the gap at rest is noisy. A gap is at Γ. It passes over one filled level for every 20 anions, and up to as many empty ones that are spread over fewer than ten atoms. Our DFT code is version 0.2.0, and VASP is version 6.6.1, in our patched build r10. PET-MAD gives forces in two ways, as the gradient of its energy and by a quicker direct prediction, which needn't agree with it. This cell was quenched with the gradient, and the glasses in the method's own check against measurements with the direct forces. The optical permittivity is from r²SCAN in VASP.", "check_against_measurements": {"summary": "Barriers for holes were compared with 18 photoemission values from three groups, mostly of simple oxides on GaN. A change of insulator within one group's values was 0.63 eV off, against 1.03 eV for predicting no change, but among the metal oxides alone it was hardly better than predicting no change. Barriers for electrons failed the same check (1.6 eV off, no better than no change), and oxynitrides, the interface's own dipole and the other properties are unchecked.", "properties": {"barrier for holes": {"bar": "missed, with an error in a change of 0.63 eV, where 0.5 was allowed and predicting no change gives 1.03", "least_change_taken_as_resolved": "0.65 eV"}}, "failed": {"barrier for electrons": "an error in a change of 1.63 eV, against a bar of 0.50 and 1.60 for predicting no change"}}, "known_limit": "Against 12 measured cases on GaN and SiC, ten of this method's conduction edges were within about 0.8 eV, as often high as low. MgO's was about 3 eV too low, and that of an oxide of Al and Ti 1.5 eV too high. So a change in the barrier for electrons between insulators was no better than predicting none.", "caveats": ["By our own rule, a cell is partly crystallised if its cations' strongest Bragg peak is over half a perfect crystal's. Glassy ones have 0.15 to 0.4 of it, and some lie between.", "The hybrid's gaps of these glasses can miss those of real films by about 2 eV either way. Silica's is 9.9 eV against a measured 8.9 (Afanas'ev and Stesmans, 2000), and MgO's barriers on GaN are 2.3 eV for holes and 0.1 for electrons, against a measured 1.2 and 2.8 (Supardan and colleagues, 2019)."], "quench_ps": 13.8, "partly_crystallised": false, "density_g_cm3": 4.189, "optical_permittivity_zz": 4.34, "gap_ev": {"r2scan": 3.364, "hse06": 4.579, "dielectric_dependent_pbe0": 5.157, "dielectric_dependent_pbe0_with_vibrations": 4.671}, "cations": {"Hf": {"anions_around": 6.286, "median_bond_angstrom": 2.105}, "Ti": {"anions_around": 5.0, "median_bond_angstrom": 1.904}}, "largest_force_left_ev_angstrom": 0.025, "structure_from_learned_potential": {"lattice_angstrom": [[11.439, 0.0, 0.0], [0.0, 11.439, 0.0], [0.0, 0.0, 11.439]], "sites_fractional": [["O", 0.2692, 0.8593, 0.1967], ["O", 0.2926, 0.4438, 0.561], ["O", 0.3419, 0.5489, 0.8753], ["O", 0.5169, 0.9608, 0.9923], ["O", 0.9896, 0.244, 0.2403], ["O", 0.4713, 0.0432, 0.7945], ["Ti", 0.1763, 0.9971, 0.8003], ["Ti", 0.129, 0.5636, 0.2294], ["Ti", 0.6256, 0.0809, 0.7574], ["Ti", 0.3433, 0.1281, 0.3423], ["Ti", 0.7884, 0.3192, 0.5233], ["Hf", 0.1703, 0.5413, 0.9289], ["Ti", 0.6668, 0.8588, 0.2743], ["O", 0.2201, 0.6114, 0.0897], ["O", 0.999, 0.65, 0.2376], ["O", 0.2286, 0.6738, 0.3065], ["Ti", 0.2142, 0.0032, 0.1082], ["O", 0.4973, 0.8559, 0.5639], ["O", 0.7255, 0.3644, 0.9629], ["Ti", 0.9125, 0.845, 0.5046], ["O", 0.6095, 0.4853, 0.2361], ["O", 0.7405, 0.129, 0.8556], ["Ti", 0.6723, 0.4699, 0.0885], ["Hf", 0.1052, 0.3223, 0.3612], ["O", 0.338, 0.6441, 0.6495], ["O", 0.8702, 0.0636, 0.0436], ["O", 0.5013, 0.1754, 0.2798], ["O", 0.5104, 0.5011, 0.7282], ["O", 0.074, 0.2066, 0.4908], ["O", 0.9354, 0.2855, 0.9872], ["Ti", 0.6397, 0.9154, 0.5573], ["Ti", 0.7805, 0.7993, 0.7543], ["O", 0.6771, 0.7834, 0.1185], ["Ti", 0.028, 0.6371, 0.714], ["O", 0.7571, 0.8042, 0.562], ["O", 0.84, 0.8424, 0.3275], ["O", 0.6117, 0.7385, 0.3558], ["O", 0.5612, 0.2437, 0.7619], ["Ti", 0.329, 0.7253, 0.1293], ["O", 0.4236, 0.1164, 0.4768], ["O", 0.4767, 0.784, 0.7829], ["O", 0.0535, 0.9681, 0.8966], ["O", 0.9194, 0.9867, 0.5392], ["Ti", 0.7653, 0.7383, 0.0046], ["O", 0.2891, 0.8907, 0.7506], ["O", 0.1052, 0.0198, 0.6657], ["O", 0.1344, 0.3972, 0.189], ["Hf", 0.4962, 0.626, 0.8675], ["O", 0.853, 0.2042, 0.5958], ["O", 0.7477, 0.4093, 0.6593], ["Hf", 0.5881, 0.1495, 0.431], ["O", 0.0475, 0.238, 0.7319], ["O", 0.9013, 0.3802, 0.4155], ["Ti", 0.8478, 0.3063, 0.2805], ["O", 0.5641, 0.5468, 0.0029], ["O", 0.2607, 0.2583, 0.3443], ["O", 0.342, 0.3237, 0.7606], ["O", 0.274, 0.956, 0.9693], ["O", 0.2485, 0.1426, 0.8252], ["O", 0.1349, 0.145, 0.0815], ["Ti", 0.1752, 0.2974, 0.7982], ["O", 0.3401, 0.076, 0.172], ["O", 0.0564, 0.9246, 0.1483], ["O", 0.1051, 0.6243, 0.5811], ["O", 0.1154, 0.6788, 0.8396], ["O", 0.6069, 0.3093, 0.527], ["Ti", 0.7822, 0.1976, 0.9906], ["Ti", 0.9681, 0.8066, 0.238], ["Ti", 0.5982, 0.3747, 0.6745], ["Ti", 0.2122, 0.8515, 0.3639], ["O", 0.6738, 0.1758, 0.1008], ["O", 0.8412, 0.8531, 0.8924], ["Hf", 0.5172, 0.094, 0.117], ["Ti", 0.9497, 0.9387, 0.0094], ["O", 0.2345, 0.0042, 0.3682], ["Ti", 0.5315, 0.6031, 0.316], ["O", 0.7426, 0.2298, 0.3752], ["Ti", 0.0061, 0.1373, 0.6071], ["O", 0.1676, 0.4616, 0.7591], ["O", 0.6934, 0.6977, 0.843], ["O", 0.0232, 0.508, 0.0224], ["Hf", 0.2548, 0.6, 0.4794], ["O", 0.0514, 0.8317, 0.3913], ["O", 0.4253, 0.5715, 0.4208], ["Ti", 0.4126, 0.1929, 0.8374], ["O", 0.1668, 0.3454, 0.9509], ["O", 0.7892, 0.5791, 0.0302], ["O", 0.1371, 0.4934, 0.383], ["O", 0.2797, 0.7923, 0.4961], ["O", 0.9288, 0.5291, 0.7885], ["O", 0.4472, 0.2018, 0.9837], ["Ti", 0.3291, 0.4808, 0.7043], ["O", 0.5622, 0.953, 0.2143], ["O", 0.4476, 0.661, 0.1976], ["O", 0.8975, 0.7945, 0.088], ["Ti", 0.3721, 0.7998, 0.6455], ["Ti", 0.0729, 0.2867, 0.0803], ["Hf", 0.8848, 0.4565, 0.9382], ["O", 0.4014, 0.75, 0.9854], ["O", 0.9319, 0.7669, 0.6712], ["O", 0.6324, 0.082, 0.5982], ["O", 0.812, 0.4005, 0.1674], ["O", 0.6592, 0.9794, 0.4095], ["O", 0.6793, 0.9222, 0.7319], ["Ti", 0.4169, 0.8954, 0.8986]]}, "structure_after_r2scan": {"lattice_angstrom": [[11.756, -0.313, 0.144], [-0.313, 11.364, -0.173], [0.144, -0.173, 11.02]], "sites_fractional": [["O", 0.2592, 0.8657, 0.1968], ["O", 0.2552, 0.4301, 0.5324], ["O", 0.3248, 0.5436, 0.862], ["O", 0.5274, 0.9603, 0.9714], ["O", 0.0042, 0.2904, 0.2682], ["O", 0.4654, 0.0429, 0.7793], ["Ti", 0.177, 0.9885, 0.7799], ["Ti", 0.1262, 0.5568, 0.2141], ["Ti", 0.6255, 0.0804, 0.7588], ["Ti", 0.3627, 0.1283, 0.355], ["Ti", 0.7926, 0.3358, 0.5474], ["Hf", 0.1526, 0.537, 0.9152], ["Ti", 0.6329, 0.8652, 0.2613], ["O", 0.2165, 0.6199, 0.0725], ["O", 0.0052, 0.6527, 0.236], ["O", 0.231, 0.6749, 0.2951], ["Ti", 0.2135, 0.006, 0.1066], ["O", 0.5007, 0.8603, 0.5525], ["O", 0.7311, 0.3506, 0.9815], ["Ti", 0.9097, 0.8446, 0.4993], ["O", 0.5952, 0.4789, 0.2308], ["O", 0.7446, 0.1293, 0.8507], ["Ti", 0.6605, 0.4669, 0.0801], ["Hf", 0.1541, 0.3356, 0.3843], ["O", 0.3319, 0.632, 0.6369], ["O", 0.8738, 0.0545, 0.0435], ["O", 0.5157, 0.1682, 0.2776], ["O", 0.4985, 0.5031, 0.7165], ["O", 0.0821, 0.2124, 0.4923], ["O", 0.935, 0.2801, 0.0188], ["Ti", 0.6437, 0.9169, 0.5481], ["Ti", 0.7699, 0.8012, 0.7435], ["O", 0.6745, 0.8027, 0.105], ["Ti", 0.0194, 0.6423, 0.7206], ["O", 0.7504, 0.8036, 0.5598], ["O", 0.8485, 0.8305, 0.3387], ["O", 0.5998, 0.7381, 0.349], ["O", 0.5626, 0.2448, 0.7688], ["Ti", 0.3231, 0.7278, 0.1335], ["O", 0.4471, 0.1281, 0.4894], ["O", 0.4724, 0.7754, 0.7723], ["O", 0.0636, 0.9596, 0.8921], ["O", 0.9091, 0.9906, 0.542], ["Ti", 0.7637, 0.7406, 0.9957], ["O", 0.294, 0.8856, 0.7393], ["O", 0.1057, 0.0102, 0.6469], ["O", 0.1819, 0.393, 0.1962], ["Hf", 0.479, 0.6203, 0.866], ["O", 0.8693, 0.2219, 0.6028], ["O", 0.7439, 0.4214, 0.6909], ["Hf", 0.6067, 0.1586, 0.4267], ["O", 0.0467, 0.2125, 0.7478], ["O", 0.8782, 0.4331, 0.4498], ["Ti", 0.8653, 0.3522, 0.3033], ["O", 0.5578, 0.5273, 0.9841], ["O", 0.2969, 0.2624, 0.3538], ["O", 0.3421, 0.3173, 0.7433], ["O", 0.2828, 0.9569, 0.9674], ["O", 0.2505, 0.1349, 0.8176], ["O", 0.1354, 0.1477, 0.0962], ["Ti", 0.1756, 0.283, 0.7979], ["O", 0.3369, 0.0808, 0.1769], ["O", 0.0565, 0.9247, 0.1456], ["O", 0.0996, 0.6235, 0.5884], ["O", 0.1224, 0.6877, 0.8315], ["O", 0.6192, 0.3185, 0.5349], ["Ti", 0.7866, 0.1822, 0.0002], ["Ti", 0.9691, 0.8023, 0.2366], ["Ti", 0.5965, 0.3819, 0.6878], ["Ti", 0.2102, 0.8583, 0.3668], ["O", 0.6701, 0.1455, 0.0992], ["O", 0.8412, 0.8541, 0.8845], ["Hf", 0.5058, 0.0843, 0.1079], ["Ti", 0.9541, 0.9337, 0.0058], ["O", 0.248, 0.0081, 0.3901], ["Ti", 0.5168, 0.599, 0.3077], ["O", 0.7625, 0.2485, 0.3792], ["Ti", 0.0026, 0.1341, 0.6026], ["O", 0.1675, 0.4421, 0.7462], ["O", 0.6866, 0.6984, 0.8359], ["O", 0.0392, 0.493, 0.0676], ["Hf", 0.2415, 0.6038, 0.4704], ["O", 0.0538, 0.8371, 0.3967], ["O", 0.407, 0.568, 0.4124], ["Ti", 0.4115, 0.1887, 0.8279], ["O", 0.1604, 0.3444, 0.9504], ["O", 0.7776, 0.581, 0.0256], ["O", 0.115, 0.506, 0.3774], ["O", 0.2787, 0.7902, 0.4945], ["O", 0.9708, 0.5174, 0.8389], ["O", 0.4427, 0.1949, 0.9817], ["Ti", 0.3179, 0.4682, 0.6847], ["O", 0.5125, 0.9303, 0.2128], ["O", 0.4402, 0.6536, 0.1852], ["O", 0.8972, 0.7885, 0.0821], ["Ti", 0.3762, 0.7924, 0.6345], ["Ti", 0.0835, 0.2907, 0.1013], ["Hf", 0.8912, 0.4481, 0.9883], ["O", 0.3982, 0.7513, 0.9824], ["O", 0.9197, 0.7571, 0.667], ["O", 0.65, 0.0856, 0.5942], ["O", 0.8189, 0.43, 0.1785], ["O", 0.6616, 0.985, 0.3902], ["O", 0.6687, 0.9218, 0.7299], ["Ti", 0.4148, 0.8924, 0.8884]]}, "run_times": ["r²SCAN and HSE06 on the channel's crystal in our DFT code (4 atoms): 11 s on 16 vCPUs (Intel Xeon).", "melt and quench of the insulator on the channel with PET-MAD, 10 runs (282 atoms): 697 to 2,134 s each on 16 vCPUs (AMD EPYC, Intel Xeon).", "r²SCAN relaxation of the stack in our DFT code, 10 runs (372 atoms): 369 to 894 s each on 16 vCPUs (AMD EPYC).", "melt, quench and vibrations of the glass with PET-MAD, on its energy's gradient, 6 runs (105 atoms): 3,963 to 4,126 s each on 4 vCPUs (AMD EPYC).", "r²SCAN relaxation of the glass in our DFT code, 6 runs (105 atoms): 159 to 551 s each on 16 vCPUs (AMD EPYC, Intel Xeon).", "levels of the glass in our DFT code, once with HSE06 and twice with dielectric-dependent PBE0, 6 runs (105 atoms): 315 to 553 s each on 16 vCPUs (AMD EPYC, Intel Xeon)."]}